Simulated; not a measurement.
{"formula": "Ba2ErCu4O8", "space_group": "Cmmm", "property": "Bader charges", "method": {"name": "r²SCAN, with Bader's analysis of the density", "program": "our DFT code", "known_error": "In our tests on ten compounds of lanthanides with 4f in the core, our DFT code's charge on the lanthanide was 0.03 to 0.08 e higher than VASP's, and no other element's differed by more."}, "notes": ["Sites are numbered by element in the order of the structure's list, and are given only where an element's atoms differ by 0.05 e or more.", "A Bader charge is not an oxidation state: in a salt it's usually smaller, and in an alloy it also counts how the atoms share the space.", "Our own script averages the atoms' charges, and gives any maximum of the density on a bond between two like atoms of a non-metal or metalloid to those atoms.", "Electrons between the atoms, as in an electride, count as an atom's unless the density has a maximum there.", "The remaining notes are on the crystal's structure and ground state.", "Er is calculated as trivalent, with its 4f electrons held in the core, so their moment and levels are left out. Its PAW file is pslibrary's, regenerated with an added f projector that was set by agreement with VASP.", "Without a U, r²SCAN can turn an insulating oxide or halide with moments into a metal.", "r²SCAN can give a metal moments that are too large, or that the real one lacks, and can choose the wrong order."], "structure": {"cell": {"a": 3.845, "b": 27.068, "c": 3.841}, "sites": [["Ba", "4i", 0, 0.1348, 0], ["Er", "2a", 0, 0, 0], ["Cu", "4j", 0, 0.2873, 0.5], ["Cu", "4j", 0, 0.44, 0.5], ["O", "4i", 0, 0.4483, 0], ["O", "4j", 0, 0.0515, 0.5], ["O", "4j", 0, 0.2181, 0.5], ["O", "4j", 0, 0.3545, 0.5]], "relaxed_in": "r²SCAN", "starting_structure": "a calculated one from the Materials Project"}, "values": {"mean_charges_e": {"Ba": 1.56, "Er": 2.21, "Cu": 1.11, "O": -1.22}, "charges_of_unlike_sites_e": {"O1": -1.27, "O2": -1.27, "O3": -1.08, "O4": -1.25}, "mean_basin_volumes_Å3": {"Ba": 22.1, "Er": 12.1, "Cu": 11.1, "O": 12.4}}, "ground_state": {"method": "r²SCAN", "program": "our DFT code", "energy_above_hull_meV_per_atom": 0, "magnetic_order_without_4f_moments": "antiferromagnetic"}, "run_times": {"this_property": ["Our DFT code, r²SCAN single point with Bader charges (30 atoms, 242 k-points, spin-polarised): 2.5 min on 16 vCPUs (AMD EPYC)."]}}